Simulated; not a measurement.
{"formula": "Ni2P2O7", "space_group": "P2_1/c", "property": "Bader charges", "method": {"name": "r²SCAN+U (U = 2.4 eV on Ni), with Bader's analysis of the density", "program": "our DFT code", "known_error": "In our tests on over 100 crystals, our DFT code's and VASP's mean charges of an element differed by 0.01 e in the median, and by about 0.3 e at most, in perchlorates, where our DFT code's match a calculation with all the electrons."}, "notes": ["Sites are numbered by element in the order of the structure's list, and are given only where an element's atoms differ by 0.05 e or more.", "A Bader charge is not an oxidation state: in a salt it's usually smaller, and in an alloy it also counts how the atoms share the space.", "Our own script averages the atoms' charges, and gives any maximum of the density on a bond between two like atoms of a non-metal or metalloid to those atoms.", "The remaining notes are on the crystal's structure and ground state.", "In our tests on oxides of divalent Mn or Ni, the gap in r²SCAN with a U was mostly too narrow, by up to 1.8 eV.", "r²SCAN+U can choose the wrong magnetic order, or give one to a crystal that really has none."], "structure": {"cell": {"a": 4.474, "b": 9.902, "c": 5.209, "beta": 97.39}, "sites": [["Ni", "4e", 0.4031, 0.1565, 0.5818], ["P", "4e", 0.1426, 0.6119, 0.3428], ["O", "2a", 0, 0, 0], ["O", "4e", 0.1165, 0.2046, 0.2605], ["O", "4e", 0.2864, 0.5425, 0.1271], ["O", "4e", 0.3817, 0.6788, 0.5369]], "relaxed_in": "r²SCAN+U (U = 2.4 eV on Ni)", "starting_structure": "a measured one from the Crystallography Open Database"}, "values": {"mean_charges_e": {"Ni": 1.44, "P": 3.91, "O": -1.53}, "charges_of_unlike_sites_e": {"O1": -1.64, "O2": -1.5, "O3": -1.51, "O4": -1.51}, "mean_basin_volumes_Å3": {"Ni": 9.3, "P": 2.6, "O": 12.9}}, "ground_state": {"method": "r²SCAN+U", "program": "our DFT code", "energy_above_hull_meV_per_atom": 0, "magnetic_order": "antiferromagnetic"}, "run_times": {"this_property": ["Our DFT code, r²SCAN+U single point with Bader charges (22 atoms, 168 k-points, spin-polarised): 56 s on 16 vCPUs (AMD EPYC)."]}}